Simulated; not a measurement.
{"formula": "Cd5TeSe4", "space_group": "P3m1", "property": "relaxed structure and formation energy", "method": {"name": "r²SCAN+rVV10", "program": "dft", "known_error": "On compounds with a large volume per atom in our tests, it missed measured formation enthalpies by 0.06 eV per atom and volumes by 1.7% on average. Its competing phases and elements may have used any of our builds. Put on one zero, their energies agreed within 0.13 meV per atom in nine of ten, but about one magnetic run in fifty ended in another state."}, "notes": ["A learned potential took the relaxation's first steps, and DFT finished it. No distortion of lower symmetry was looked for, except any that an order of spins or orbitals brings, so the crystal may be unstable against one.", "The values with spin–orbit coupling rest on a further run, with no atom moved. All the others leave it out.", "The hull is built from a list of measured and predicted phases of these elements, in the same method. Most of those were relaxed by a learned potential and then loosely by DFT, which in a few left the potential's cell as it was.", "A label such as Cd1 counts that element's sites, in the structure's order.", "The formation energy is relative to hcp Cd, trigonal Te and trigonal Se.", "Our list of phases has no other structure of this formula, so none was compared.", "Its band edges weren't searched for again with spin–orbit coupling, so its gap with that may be too wide. Its two gaps alone don't show whether spin–orbit coupling has inverted the bands.", "With spin–orbit coupling a gap in r²SCAN+rVV10 is usually too narrow, unless the bands are inverted, so it needn't be nearer the real one than the gap without."], "caution": "Some of these results are doubtful; see the notes after them.", "structure": {"cell": {"a": 4.374, "c": 35.711}, "sites": [["Cd", "1a", 0, 0, 0], ["Cd", "1a", 0, 0, 0.1949], ["Cd", "1a", 0, 0, 0.3898], ["Cd", "1a", 0, 0, 0.5847], ["Cd", "1a", 0, 0, 0.7922], ["Cd", "1b", "1/3", "2/3", 0.0975], ["Cd", "1b", "1/3", "2/3", 0.2923], ["Cd", "1b", "1/3", "2/3", 0.4872], ["Cd", "1b", "1/3", "2/3", 0.6817], ["Cd", "1b", "1/3", "2/3", 0.8895], ["Te", "1a", 0, 0, 0.7133], ["Te", "1a", 0, 0, 0.921], ["Se", "1a", 0, 0, 0.1207], ["Se", "1a", 0, 0, 0.3155], ["Se", "1a", 0, 0, 0.5104], ["Se", "1b", "1/3", "2/3", 0.0233], ["Se", "1b", "1/3", "2/3", 0.2181], ["Se", "1b", "1/3", "2/3", 0.413], ["Se", "1b", "1/3", "2/3", 0.6078], ["Se", "1b", "1/3", "2/3", 0.8156]], "relaxed_in": "r²SCAN+rVV10", "before_relaxation": {"source": "a calculated one from the Alexandria database", "space_group": "P3m1", "cell": {"a": 4.442, "c": 36.288}, "sites": [["Cd", "1a", 0, 0, 0], ["Cd", "1a", 0, 0, 0.1952], ["Cd", "1a", 0, 0, 0.3902], ["Cd", "1a", 0, 0, 0.5853], ["Cd", "1a", 0, 0, 0.7926], ["Cd", "1b", "1/3", "2/3", 0.0977], ["Cd", "1b", "1/3", "2/3", 0.2927], ["Cd", "1b", "1/3", "2/3", 0.4877], ["Cd", "1b", "1/3", "2/3", 0.6826], ["Cd", "1b", "1/3", "2/3", 0.8899], ["Te", "1a", 0, 0, 0.7137], ["Te", "1a", 0, 0, 0.9211], ["Se", "1a", 0, 0, 0.121], ["Se", "1a", 0, 0, 0.3161], ["Se", "1a", 0, 0, 0.5111], ["Se", "1b", "1/3", "2/3", 0.0234], ["Se", "1b", "1/3", "2/3", 0.2185], ["Se", "1b", "1/3", "2/3", 0.4136], ["Se", "1b", "1/3", "2/3", 0.6088], ["Se", "1b", "1/3", "2/3", 0.8161]]}}, "values": {"formation_energy_eV_per_atom": -0.672, "energy_above_hull_meV_per_atom": 12, "cohesive_energy_eV_per_atom": 2.67, "band_gap_eV": 0.43, "gap_is_direct": true, "least_direct_gap_eV": 0.43, "density_g_per_cm3": 5.64, "volume_Å3_per_atom": 29.58, "magnetic_order": "none", "formation_energy_with_spin_orbit_eV_per_atom": -0.669, "band_gap_with_spin_orbit_eV": 0.18, "least_direct_gap_with_spin_orbit_eV": 0.18, "dimensions_of_bonding": 3, "is_polar": true, "nearest_neighbours_Å": {"Cd–Se": 2.64, "Cd–Te": 2.77}, "neighbours": {"Cd1 and Cd5": "3 Se at 2.66 Å and 1 Te at 2.82 Å [CdSe₃Te tetrahedron]", "Cd2, Cd3, Cd4, Cd6, Cd7 and Cd8": "4 Se at 2.65 to 2.66 Å [CdSe₄ tetrahedron]", "Cd9 and Cd10": "1 Se at 2.64 Å and 3 Te at 2.77 Å [CdSeTe₃ tetrahedron, angles 105 to 114°]", "Te1 and Te2": "4 Cd at 2.77 to 2.82 Å", "Se1, Se2, Se3, Se4, Se5, Se6, Se7 and Se8": "4 Cd at 2.64 to 2.66 Å"}, "lowest_mixture_of_other_formulas": [{"formula": "CdSe", "space_group": "P6_3mc", "share_of_atoms": 0.8, "formation_energy_eV_per_atom": -0.726, "structure_is_from": "the Materials Project"}, {"formula": "CdTe", "space_group": "F-43m", "share_of_atoms": 0.2, "formation_energy_eV_per_atom": -0.517, "structure_is_from": "the Materials Project"}], "energy_above_that_mixture_meV_per_atom": 12}, "measured": ["Measured on CdSe0.8Te0.2 (alloy, P63mc): band gap 1.56 eV (film, optical absorption)."], "notes_on_the_results": {"notes": ["With a gap as narrow as this crystal's, r²SCAN+rVV10 can put the wrong valley lowest, as it does in Ge.", "Through its 0 to 3 Te and 1 to 4 Se, each Cd shares corners with 12 Cd (Cd–Se/Te–Cd 105 to 114°).", "The relaxed crystal is itself among the listed phases, one from Alexandria.", "No moments survive from a start with parallel spins.", "The band gap is direct, at Γ.", "In r²SCAN+rVV10, a gap as narrow as this crystal's is often half the real one, or less."]}, "run_times": {"relaxation_and_ground_state": ["The learned potential PET-MAD, first guess at the structure, which DFT may not use (20 atoms): 11 s on 4 vCPUs (AMD EPYC).", "r²SCAN+rVV10 single point, 3 runs (20 atoms): from 23 s (27 k-points, spin-polarised) to 1.7 min (200 k-points) on 4 vCPUs, summing to 2.6 min.", "r²SCAN+rVV10 single point (20 atoms, 144 k-points): 23 s on 16 vCPUs (Intel Xeon).", "r²SCAN+rVV10 relaxation (20 atoms, 49 k-points, 4 steps): 4.2 min on 4 vCPUs (AMD EPYC 7571).", "r²SCAN+rVV10 single point with band energies, 2 runs (20 atoms, 49 k-points): 49 s (bands at 6 k-points) and 2.7 min (bands at 37 k-points) on 4 vCPUs.", "r²SCAN+rVV10+SOC single point with band energies (20 atoms, 36 k-points, bands at 7 k-points): 2.4 min on 4 vCPUs (Intel Xeon 6975P-C).", "Together these used 58 vCPU-minutes."]}}